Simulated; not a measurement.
{"fragment": "AlH2I", "formula": "AlH2I", "face": "D0₂₃-ZrAl₃(110)", "about": "Part of a network of reactions for the thermal atomic layer deposition of ZrAl3 on itself. The slab was cut from the crystal at rev-vdW-DF2's lattice (a = 4.007, c = 17.296 Å), and is 8.6 Å thick, with its lowest 57% of atoms held and Al outermost. In rev-vdW-DF2 it had the lowest surface energy of 26 endings of 5 low-index faces that aren't polar, each in its smallest cell, at chemical potentials midway between those of the film's equilibria with its two neighbouring solids. In rev-vdW-DF2's tests of this slab with Cl, CO and an adatom, a finer k-mesh than the energies' moved an energy of adsorption by up to 0.03 eV (1.9%), a wider cell (where the site was the same) by 0.01 eV (0.7%), and more held layers by 0.05 eV (3.6%), where the percentages are of those energies' mean size. The film is taken to be this form of the crystal, though it may grow in another, or be amorphous.", "method": "Plane-wave PAW DFT. rev-vdW-DF2 made the structures and vibrations, from starts that learned potentials proposed, and r²SCAN+rVV10, optB88-vdW and RPBE are single points on those structures. optB88-vdW is close kin to rev-vdW-DF2, so their agreement shows little, and RPBE has no dispersion, so it binds large fragments too weakly. A star marks what is adsorbed. Each fragment is alone in its cell on a clean face, where a film that grows is crowded and rough. Energies are electronic, with no zero-point energy unless they say so. The slab is Al66Zr18, with its lowest 48 atoms held, in a cell of 1.47 nm² by 25 Å, with a dipole correction. Its k-mesh is 2×2 shifted for structures and 3×3 shifted for energies, which are extrapolated from a Gaussian smearing of 0.2 eV. Each energy had a search for lower electronic states. rev-vdW-DF2's also tested for a magnet, and the other methods have spin only where it found one. Free molecules and solids were relaxed in rev-vdW-DF2 too, in cells and meshes of their own, and each method has one cutoff for them and the slab. Atoms count as bonded within 1.22 times the sum of their covalent radii plus 0.1 Å, and hollows of different stacking aren't told apart. Wavenumbers are with the slab held still, so by the reduced mass the stretch of a bond to one of its atoms is too low, by up to about half where that atom is much the lighter.", "search": "The learned potential PET-MAD relaxed 40 starts, which were made by docking it at random sites. It then tried 16 changes to the lowest. Another learned potential relaxed 96 more starts. DFT relaxed 5 of the proposed structures.", "known_errors": ["Against 9 binding energies of H, O and small molecules on Ru, Rh and Ir, derived from measurements, the mean absolute error was 0.33 eV (29% of the mean size) in rev-vdW-DF2, 0.49 (43%) in r²SCAN+rVV10, 0.33 (29%) in optB88-vdW and 0.29 (25%) in RPBE. In rev-vdW-DF2, all of them were too strong. RPBE's error is mostly that of NH₃ and two alkanes, which it binds too weakly or not at all. In rev-vdW-DF2, 7 differences between them of over 0.2 eV (0.61 on average) were 25% off, and 100% had the right sign. So rev-vdW-DF2 missed our pass mark (0.2 eV and 25%, with differences under 50% off and 85% right in sign). Trends between faces are barely tested. No measured case had a halogen, a precursor or a large ligand, or was on Mo or a compound.", "In all 26 whole reactions that were checked against tabulated enthalpies (of metal halides, carbonyls and RuO₄), all four methods put the way from the gaseous precursor to the film too far uphill, by a mean 1.6 to 1.9 eV a molecule (47% to 57% of the mean size). Their spread doesn't show this error, and how it's shared among the steps is unknown.", "A random 75 early fragments were searched again, about three times as hard and from another seed. In rev-vdW-DF2 that found a state over 0.1 eV lower (3% of a mean formation energy) in 6 of them, by at most 0.8 eV. The larger ones among them had had about 50 to 65 starts on PET-MAD, where later ones have 112."], "first_starts_that_became_something_else_on_PET-MAD": {"AlHI* + H*": 9, "AlH2* + I*": 2}, "adsorption_energy_eV": {"reaction": "AlH2I(g) → AlH2I*", "rev-vdW-DF2": -2.32, "r²SCAN+rVV10": -2.55, "optB88-vdW": -2.26, "RPBE": -1.77, "range": "0.78 eV, 35% of their mean size (0.29 eV without RPBE)", "signs": "agree"}, "formation_energy_eV": {"reaction": "Al(solid) + HI(g) + 0.5 H2(g) → AlH2I*", "rev-vdW-DF2": -2.37, "r²SCAN+rVV10": -2.54, "optB88-vdW": -2.51, "RPBE": -1.89, "range": "0.65 eV, 28% of their mean size (0.17 eV without RPBE)", "signs": "agree"}, "desorption": {"about": "Whole, by detailed balance with an ideal gas, assuming that every collision sticks with no barrier, on 15 sites a nm². It may react sooner. The adsorbate's atoms vibrate harmonically on a rigid slab, with imaginary modes and those under 50 cm⁻¹ raised to that, which understates the entropy of what is loosely bound.", "°C": [200, 300, 400], "rev-vdW-DF2_zero_point_change_on_adsorbing_eV": 0.05, "free_energy_of_adsorption_at_10_Pa_eV": {"rev-vdW-DF2": [-0.97, -0.7, -0.43], "r²SCAN+rVV10": [-1.2, -0.93, -0.66], "optB88-vdW": [-0.91, -0.64, -0.38], "RPBE": [-0.43, -0.16, 0.11]}, "log10_rate_constant_per_s": {"rev-vdW-DF2": [-6.5, -2.4, 0.5], "r²SCAN+rVV10": [-9.0, -4.4, -1.2], "optB88-vdW": [-5.9, -1.9, 0.9], "RPBE": [-0.7, 2.4, 4.6], "range": [8.3, 6.8, 5.8], "range_without_RPBE": [3.1, 2.5, 2.1]}}, "in_rev-vdW-DF2": {"bonded": "Al to 2 Al and 1 Zr; H to 1 Al (×2)", "bonds_to_the_slab_Å": {"Al1–Al(s)": [2.64, 2.64], "Al1–Zr(s)": [2.82], "H2–Al(s)": [1.77], "H3–Al(s)": [1.77]}, "own_bonds_Å": {"Al1–H2": 1.78, "Al1–H3": 1.78, "Al1–I4": 2.56}, "bader_charge_e": -1.19, "bader_charges_e": {"Al1": 1.19, "H2": -0.84, "H3": -0.84, "I4": -0.7}, "work_function_eV": {"clean": 4.21, "with_it": 4.49}, "d_band_centre_of_the_bonded_atoms_when_clean_eV": 1.24, "largest_move_of_a_slab_atom_Å": 0.11, "wavenumbers_cm-1": "11 25 91 179 196 372 530 652 1024 1125 1228 1252", "poses_and_their_eV_above_it_on_the_structures_mesh": [["Al to 2 Al and 1 Zr; H to 1 Al (×2)", 0.0], ["Al to 3 Al and 1 Zr; H to 1 Al (×2); I to 1 Al", 0.06], ["Al to 2 Al and 1 Zr; H to 1 Al (×2)", 0.06], ["Al to 4 Al and 1 Zr; H to 1 Al (×2)", 0.07]], "structure_Å": "Al1 0.00 0.00 1.29; H2 -0.02 1.73 1.73; H3 -1.73 -0.01 1.73; I4 1.32 -1.29 3.06; Zr(s) 0.19 -0.19 -1.52; Al(s) -0.29 2.33 0.09; Al(s) -2.34 0.25 0.09"}, "run_times": ["a search for a fragment's poses with the learned potential PET-MAD (88 atoms): 187 s on 16 vCPUs (Intel Xeon).", "relaxations with a learned potential, and not DFT (88 atoms): 15 s on one shared H100.", "rev-vdW-DF2 relaxation of a slab, 6 runs (84 to 88 atoms): 34 to 494 s each on 16 vCPUs (AMD EPYC, Intel Xeon).", "rev-vdW-DF2 single point on a slab, with a search for lower electronic states, 4 runs (84 to 88 atoms): 63 to 423 s each on 16 vCPUs (AMD EPYC, Intel Xeon).", "r²SCAN+rVV10 single point on a slab, with a search for lower electronic states, 2 runs (84 to 88 atoms): 99 to 121 s each on 16 vCPUs (AMD EPYC).", "optB88-vdW single point on a slab, with a search for lower electronic states, 2 runs (84 to 88 atoms): 33 to 56 s each on 16 vCPUs (AMD EPYC).", "RPBE single point on a slab, with a search for lower electronic states, 2 runs (84 to 88 atoms): 31 to 60 s each on 16 vCPUs (AMD EPYC, Intel Xeon).", "rev-vdW-DF2 force constants of an adsorbate by finite differences in the DFT code (88 atoms): 238 s on 16 vCPUs (AMD EPYC)."]}